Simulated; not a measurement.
{"formula": "EuCuSeF", "space_group": "P4/nmm", "property": "dielectric response", "method": {"name": "r²SCAN finite displacements for the vibrations and the Born charges, by forces and Berry phases, and HSE06 perturbation theory for the electronic permittivity, at 0 K, in its magnetic order", "program": "dft", "known_error": "In our tests of this method on magnetic insulators in which HSE06 gave a value, most of them with a U, the electronic permittivity was typically 5% from the measured one (12 crystals, whose mean errors reached 10%), and the static one typically 7% (15, many measured at room temperature, whose mean errors reached 21%)."}, "notes": ["Perturbation theory here doesn't take r²SCAN with spin, so the electronic permittivity is HSE06's, on the same structure. In our tests HSE06's electronic permittivity was 5% below the measured one in MnO, but 20 and 51% above it in two compounds of Eu.", "The indices and the reflectance, at normal incidence, hold well below the gap and above the vibrations, and the polarisability is by Clausius and Mossotti's relation. A single permittivity is a mean over directions, and the single index and the reflectance follow from the mean electronic permittivity. The principal indices are listed lowest first, and the birefringence is their spread.", "Tensors have x along a and y in the plane of a and b, and a Born tensor is that of the atom at its site's listed position, with a row for each direction of the field.", "The listed frequencies are harmonic, at Γ and transverse, with each degenerate set given once. Stability away from Γ wasn't calculated.", "The remaining notes are on the crystal's structure and ground state.", "r²SCAN can make the volume of a compound of divalent Eu 5% too small.", "r²SCAN puts europium's filled 4f states too high, so the real gap may be much wider than r²SCAN's.", "r²SCAN can choose the wrong magnetic order, or give one to a crystal that really has none."], "caution": "Some of these results are doubtful; see the notes after them.", "values": {"static_permittivity": 13.0, "electronic_permittivity": 5.59, "ionic_permittivity": 7.37, "refractive_index": 2.36, "principal_refractive_indices": [2.148, 2.466, 2.466], "birefringence": 0.318, "reflectance_below_the_gap": 0.164, "electronic_polarisability_Å3_per_formula_unit": 10.2, "static_permittivity_tensor": [[12.8, 0, 0], [0, 12.8, 0], [0, 0, 13.4]], "electronic_permittivity_tensor": [[6.08, 0, 0], [0, 6.08, 0], [0, 0, 4.61]], "born_charges_e": [{"site": "Eu", "mean": 2.93, "tensor": [[2.67, 0, 0], [0, 2.67, 0], [0, 0, 3.44]]}, {"site": "Cu", "mean": 0.86, "tensor": [[1.07, 0, 0], [0, 1.07, 0], [0, 0, 0.45]]}, {"site": "Se", "mean": -1.98, "tensor": [[-2.32, 0, 0], [0, -2.32, 0], [0, 0, -1.31]]}, {"site": "F", "mean": -1.81, "tensor": [[-1.42, 0, 0], [0, -1.42, 0], [0, 0, -2.58]]}], "infrared_active_frequencies_cm-1": [69, 87, 124, 142, 219, 288], "permittivity_that_each_adds": [0.0, 0.97, 3.16, 1.02, 1.29, 0.93], "other_optical_frequencies_cm-1": [45, 89, 100, 129, 162, 174, 236, 299], "highest_polar_longitudinal_frequency_cm-1": 377}, "structure": {"origin_choice": 2, "cell": {"a": 4.016, "c": 8.786}, "sites": [["Eu", "2c", 0.25, 0.25, 0.3337], ["Cu", "2a", 0.75, 0.25, 0], ["Se", "2c", 0.25, 0.25, 0.8285], ["F", "2b", 0.75, 0.25, 0.5]], "relaxed_in": "r²SCAN", "starting_structure": "a calculated one from the Materials Project"}, "ground_state": {"method": "r²SCAN", "program": "dft", "energy_above_hull_meV_per_atom": 42, "magnetic_order": "ferromagnetic", "kind_of_order_is_decided_in_this_method": false}, "notes_on_the_results": {"notes": ["Of the 7.37 that the ions add to the mean permittivity, 3.16 comes from the vibration at 124 cm⁻¹ (kinetic energy 72% Se, 17% Cu and 10% Eu), 1.29 from that at 219 cm⁻¹ (90% F) and 1.02 from that at 142 cm⁻¹ (51% Cu and 43% Se). The lowest vibration that adds 0.1 or more is at 87 cm⁻¹ (45% Eu, 27% Cu and 26% Se), and adds 0.97. The polar vibrations' mean frequency, weighted by what each adds and taken over inverse squares, is 132 cm⁻¹.", "The lowest optical vibration's kinetic energy is 60% Cu, 28% Se and 12% Eu, and the highest one's 99% F.", "Where the gap without exact exchange is narrow or closed, as it is here, HSE06's electronic permittivity can be far off.", "The structure's symmetry forbids piezoelectricity.", "For comparison, the crystal was relaxed again and calculated wholly in PBEsol, with a U of 8.8 eV on Eu. Its volume there is 1.5% smaller. Its gap on the k-mesh is then 1.11 eV. That gives a mean electronic permittivity of 6.72 and a static one of 14.2, with the lowest vibration at 50 cm⁻¹. That relaxation, and any run in PBEsol with phonons or Berry phases, count in this record's times, but not in its values.", "The remaining notes are on the crystal's structure and ground state.", "Going by its formulas, the lowest mixture of competing phases holds more trivalent Eu than the crystal does. r²SCAN binds that ion too weakly, and so puts the crystal too low against that mixture.", "The magnetic order is undecided, since the lowest states are too close to rank with confidence.", "The gap depends on the order: in r²SCAN and on the same k-points, another state, with opposed spins and no net moment, has a gap that is 0.15 eV wider."]}, "run_times": {"this_property": ["r²SCAN finite-difference Γ-point phonons with their ground state (8 atoms, 294 k-points, spin-polarised): 3.5 min on 16 vCPUs (Intel Xeon).", "r²SCAN single point with Berry-phase polarisation, 7 runs (8 atoms, 405 k-points, spin-polarised): 30 to 61 s each on 4 vCPUs (Intel Xeon), summing to 5.6 min.", "r²SCAN single point with Berry-phase polarisation, 4 runs (8 atoms, 405 k-points, spin-polarised): 23 to 54 s each on 16 vCPUs (Intel Xeon), summing to 2.5 min.", "HSE06 single point (8 atoms, 64 k-points, spin-polarised): 36 s on 16 vCPUs (Intel Xeon).", "HSE06 DFPT permittivity and Born charges with their ground state (8 atoms, 64 k-points, further k-points of its own for the field's response, spin-polarised): 7.3 min on 32 vCPUs (Intel Xeon).", "PBEsol+U single point, 2 runs (8 atoms, spin-polarised): 10 s (64 k-points) and 10 s (294 k-points) on 4 vCPUs (AMD EPYC).", "PBEsol+U relaxation (8 atoms, 64 k-points, spin-polarised, 5 steps): 12 s on 4 vCPUs (AMD EPYC).", "PBEsol+U single point with band energies, 2 runs (8 atoms, 294 k-points, spin-polarised): 12 s (bands at 3 k-points) and 17 s (bands at 63 k-points) on 4 vCPUs (AMD EPYC).", "PBEsol+U DFPT Γ-point phonons, permittivity and Born charges with their ground state (8 atoms, 192 k-points, 500-point k-mesh for the density and further k-points of its own for the field's response, spin-polarised): 2.4 min on 16 vCPUs (Intel Xeon).", "Together these used 6.8 vCPU-hours."]}}